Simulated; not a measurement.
{"title": "C(CH₃)₃* → H* + CH₂C(CH₃)₂(g), at two bonded surface atoms (Al–C(CH₃)₃ and bare As) on AlAs(110)", "sort": "β-hydride elimination", "process": "epitaxy on AlAs from the vapour, or its doping, pretreatment or contamination", "equation": "C(CH₃)₃* → H* + CH₂C(CH₃)₂(g)", "surface": "AlAs(110): unreconstructed, and the face of cleavage rather than the usual one of growth. It is clean but for the reacting site. The site is two bonded surface atoms (Al and As), of which the first bears C(CH₃)₃ and the second nothing. In the equation, * marks a group on the surface.", "series": [{"series": "β-hydride elimination, as the reaction changes (crystal: AlAs; face: (110); cover of the other sites: none; site: two bonded surface atoms; other atom's group: nothing)", "what_changes": "the reaction", "here": "C(CH₃)₃* → H* + CH₂C(CH₃)₂(g), at two bonded surface atoms (Al–C(CH₃)₃ and bare As)"}, {"series": "β-hydride elimination, as the crystal changes (reaction: C(CH₃)₃* → H* + CH₂C(CH₃)₂(g); face: (110); cover of the other sites: none; site: two bonded surface atoms; other atom's group: nothing)", "what_changes": "the crystal", "here": "AlAs, at two bonded surface atoms (Al–C(CH₃)₃ and bare As)"}, {"series": "β-hydride elimination, as the face changes (reaction: C(CH₃)₃* → H* + CH₂C(CH₃)₂(g); crystal: AlAs; cover of the other sites: none; other atom's group: nothing)", "what_changes": "the face", "here": "(110), at two bonded surface atoms (Al–C(CH₃)₃ and bare As)"}], "method": {"slab": "The slab has 5 atomic layers, and was built at the bulk's r²SCAN+rVV10 lattice constants. Its lowest layer is held, as is the underside's ending of H. The top's reconstruction and cover were chosen, and weren't tested against others. For this record DFT relaxed all but the 24 held atoms of the slab's 85 (Al₃₀As₃₀C₄H₂₁), in a periodic cell of 12.02 by 11.33 Å at 90° (1.36 nm²) that is 27.5 Å high.", "dft": "Plane-wave PAW DFT in our DFT code, with a cutoff of 510 eV (around which the plane waves fade out), a 2×2 mesh of k-points shifted from Γ by 0.5 and 0.5 of a step, Gaussian smearing of 0.02 eV and a dipole correction. Each gas is one molecule in a box, at the same cutoff. Structures were converged on r²SCAN+rVV10's own forces, to 0.03 eV/Å unless a doubt says otherwise, by our optimiser, in which a learned potential only chooses the next point. Each energy is then a single point with a search for lower electronic states, magnetic ones included. The values in HSE06-D3(BJ), rev-vdW-DF2 and RPBE are such single points on r²SCAN+rVV10's structures, and not those methods' own minima or saddles. RPBE has no dispersion term, so can put a state that dispersion binds, as it does a large adsorbed molecule, far too high.", "search": "Paths were searched with the potential PET-MAD (PET-MAD-S 1.6, learned from r²SCAN without spin), with D3(BJ) added. From 12 choices of reacting atoms it relaxed 101 poses with the bonds half made, tried to climb from 15 of them to saddles, and drove the bonds from 10 other starts, and found 12 paths, repeats included. The choices were of these sorts: the group's β H atom goes to the Al atom that bore the alkyl; the group's β H atom goes to a surface As atom that is bonded to its site; the group's β H atom goes to a surface Al atom that is two bonds from its site. 3 of the lowest paths were then tried in DFT. The record gives one that runs downhill from the gas if there is one, and otherwise the lowest, preferring those without side reactions. Each saddle has a negative curvature in DFT, and was followed down on both sides. A lower path, or another reaction altogether, may exist.", "zero_point_terms": "They are harmonic, from the vibrations of 17 atoms at and around the reacting bonds, with all the others held. Each is for r²SCAN+rVV10's own states, and needn't suit a method whose value is between others.", "warnings": "The optimiser's points go through the program's interface for dynamics, which can warn of a trajectory's energy whenever the search jumps to an unrelated structure. A real change of electronic state at a given structure shows against its single point, and is then listed as a doubt."}, "known_errors": ["Too few measurements were found to check this sort of step. Against 2 barriers to ethylene's leaving from ethyl groups on Si(001), with and without Ge, with zero-point terms added and the lowest of our mechanisms for each, r²SCAN+rVV10 was off by 0.06 eV on average (3% of their mean size), and too high in 1. On the same structures the error was 0.17 eV (9%) in HSE06-D3(BJ), 0.16 eV (8%) in rev-vdW-DF2, 0.59 eV (31%) in RPBE. Both references rest on desorption peaks with an assumed prefactor, and are uncertain by about 15%.", "In 94 random steps of this kind, a second search with two to four times the tries found a path more than 0.1 eV lower, or one with no barrier, in 6, where barriers averaged 1.0 eV. Six slower ones hadn't ended, and neither search can find a mechanism that wasn't among its routes.", "On our structures, mostly of non-metals, VASP's single points repeated 133 of r²SCAN+rVV10's barriers to 0.008 eV on average (1% of their mean size), and 159 reaction energies to 0.012 eV (1%). A finer k-mesh moved such values by under 0.01 eV on average (under 1%), and by 0.17 eV at most.", "Energies are electronic ones, extrapolated to no smearing, with no zero-point, thermal or entropy terms and no spin–orbit coupling. They hold for this slab and coverage, and the slab's size wasn't varied for this case."], "doubts": ["Some of these results are doubtful; see the notes after them."], "reacting_bonds": {"site_and_mechanism": "the group's β H atom goes to the Al atom that bore the alkyl", "bonds_to_form": ["H84–Al8"], "bonds_to_break": ["C82–H84", "Al8–C73"], "bonds_free_to_break_or_stay": ["Al8–C82"]}, "outcome": "One saddle was found on the path.", "values": [{"quantity": "barrier, for a part of the step", "definition": "The energy of the saddle less that of the surface before the step.", "eV": {"r²SCAN+rVV10": 1.27, "HSE06-D3(BJ)": 1.44, "rev-vdW-DF2": 1.09, "RPBE": 0.87}, "agreement": "The slab's 3 methods with dispersion span 0.35 eV, or 28% of r²SCAN+rVV10's value.", "zero_point_term_to_add_eV": {"r²SCAN+rVV10": -0.21}}, {"quantity": "reverse barrier, for a part of the step", "definition": "The energy of the saddle less that of the path's end.", "eV": {"r²SCAN+rVV10": 0.44, "HSE06-D3(BJ)": 0.57, "rev-vdW-DF2": 0.34, "RPBE": 0.31}, "agreement": "The slab's 3 methods with dispersion span 0.23 eV, or 52% of r²SCAN+rVV10's value.", "zero_point_term_to_add_eV": {"r²SCAN+rVV10": -0.05}}, {"quantity": "reaction energy", "definition": "The energy of the products apart less that of the surface before the step. It's negative where the step releases energy. The surface after was relaxed from this path's end, and may not be in its lowest form.", "eV": {"r²SCAN+rVV10": 1.15, "HSE06-D3(BJ)": 1.3, "rev-vdW-DF2": 1.05, "RPBE": 0.32}, "agreement": "The slab's 3 methods with dispersion agree on the sign, and span 0.25 eV, or 22% of r²SCAN+rVV10's value. RPBE, without dispersion, has the same sign as r²SCAN+rVV10.", "zero_point_term_to_add_eV": {"r²SCAN+rVV10": -0.17}}, {"quantity": "reaction energy before anything leaves", "definition": "The energy of the path's end less that of the surface before the step.", "eV": {"r²SCAN+rVV10": 0.82, "HSE06-D3(BJ)": 0.87, "rev-vdW-DF2": 0.75, "RPBE": 0.57}, "agreement": "The slab's 3 methods with dispersion agree on the sign, and span 0.12 eV, or 15% of r²SCAN+rVV10's value. RPBE, without dispersion, has the same sign as r²SCAN+rVV10.", "zero_point_term_to_add_eV": {"r²SCAN+rVV10": -0.16}}, {"quantity": "desorption energy of what leaves", "definition": "The energy of the products apart less that of the path's end. It includes the surface's relaxation afterwards, and no barrier to it was searched for.", "eV": {"r²SCAN+rVV10": 0.32, "HSE06-D3(BJ)": 0.43, "rev-vdW-DF2": 0.3, "RPBE": -0.25}, "agreement": "The slab's 3 methods with dispersion agree on the sign, and span 0.13 eV, or 41% of r²SCAN+rVV10's value. RPBE, without dispersion, has the opposite sign to r²SCAN+rVV10.", "zero_point_term_to_add_eV": {"r²SCAN+rVV10": -0.01}}], "notes": ["Where two minima follow each other on the path, the saddle between them wasn't located. They can differ in conformation or in bonding.", "No rate is given, since the barrier or the vibrations that were calculated don't support one."], "states": {"about": "All of these are r²SCAN+rVV10's, unless a key names another method. An atom's number is its place in the cell, and a bonded neighbour is any atom within about 1.3 times the sum of the covalent radii, which at a saddle can be a mere contact. Energies count from the surface before the step, with any arriving gas far away. An imaginary wavenumber is from DFT's curvature along a direction that the optimiser's model gave, so its size is a lower limit. Stiff vibrations are the harmonic ones above 1300 cm⁻¹, of the atoms around the reacting bonds alone. Atoms' moments are Hirshfeld's. A slab's gap and edges are those of the whole thin slab at its k-points, surface states and underside included, so they aren't the material's own. Those points omit Γ, so they can overstate even the slab's gap, and serve only to compare states. Where a molecule has no bound empty level, its LUMO is a state of its box. The dipole is the whole cell's, and is positive where its positive end is on top.", "in_order": [{"state": "the surface before the step", "is": "a minimum", "energy_eV": 0.0, "lengths_Å": {"H84–Al8": 3.15, "C82–H84": 1.09, "Al8–C73": 2.01, "Al8–C82": 2.99}, "bonded_neighbours_Å": {"Al8": "C73 2.01, As4 2.45, As5 2.54, As20 2.56", "C73": "C82 1.52, C74 1.53, C78 1.54, Al8 2.01", "C82": "H85 1.09, H84 1.09, H83 1.10, C73 1.52", "H84": "C82 1.09"}, "bader_charges_e": {"Al8": 2.12, "C73": -0.59, "C82": 0.03, "H84": -0.04}, "moments_muB": {"cell": 1.0, "As5": 0.63}, "gap_eV": {"r²SCAN+rVV10": 0.76, "HSE06-D3(BJ)": 1.22}, "band_edges_from_the_vacuum_eV": {"r²SCAN+rVV10": {"highest_filled": -5.65, "lowest_empty": -4.89}, "HSE06-D3(BJ)": {"highest_filled": -5.88, "lowest_empty": -4.66}}, "dipole_e_Å": 0.08}, {"state": "the path's start", "is": "a minimum", "energy_eV": 0.0, "lengths_Å": {"H84–Al8": 3.15, "C82–H84": 1.09, "Al8–C73": 2.01, "Al8–C82": 2.99}}, {"state": "intermediate 1", "is": "a minimum", "energy_eV": 0.34, "lengths_Å": {"H84–Al8": 2.07, "C82–H84": 1.15, "Al8–C73": 3.91, "Al8–C82": 3.2}}, {"state": "the saddle", "is": "a saddle", "energy_eV": 1.27, "lengths_Å": {"H84–Al8": 1.64, "C82–H84": 2.22, "Al8–C73": 3.91, "Al8–C82": 3.62}, "angles_deg": {"C82–H84–Al8": 139, "C73–Al8–H84": 42, "C82–Al8–H84": 24}, "imaginary_wavenumber_per_cm": 133, "bonded_neighbours_Å": {"Al8": "H84 1.64, As4 2.44, As20 2.45, As5 2.55", "C73": "C82 1.35, C78 1.49, C74 1.49", "C82": "H83 1.08, H85 1.08, C73 1.35", "H84": "Al8 1.64"}, "bader_charges_e": {"Al8": 2.09, "C73": 0.0, "C82": -0.04, "H84": -0.57}, "moments_muB": {"cell": 1.0, "As5": 0.28, "H84": 0.14}, "gap_eV": {"r²SCAN+rVV10": 0.3, "HSE06-D3(BJ)": 0.59}, "dipole_e_Å": 0.38}, {"state": "the path's end", "is": "a minimum", "energy_eV": 0.82, "lengths_Å": {"H84–Al8": 1.58, "C82–H84": 3.02, "Al8–C73": 4.45, "Al8–C82": 3.98}, "bonded_neighbours_Å": {"Al8": "H84 1.58, As4 2.45, As20 2.49, As5 2.53", "C73": "C82 1.33, C74 1.49, C78 1.50", "C82": "H85 1.08, H83 1.08, C73 1.33", "H84": "Al8 1.58"}, "bader_charges_e": {"Al8": 2.14, "C73": -0.02, "C82": -0.04, "H84": -0.73}, "moments_muB": {"cell": 1.0, "As5": 0.64}, "gap_eV": {"r²SCAN+rVV10": 0.79, "HSE06-D3(BJ)": 1.23}, "dipole_e_Å": 0.13}, {"state": "the surface after the step", "is": "a minimum", "lengths_Å": {"H84–Al8": 1.58}, "stiff_vibrations_per_cm": [1914], "bonded_neighbours_Å": {"Al8": "H84 1.58, As4 2.45, As20 2.49, As5 2.53", "H84": "Al8 1.58"}, "bader_charges_e": {"Al8": 2.14, "H84": -0.73}, "moments_muB": {"cell": 1.0, "As5": 0.64}, "gap_eV": {"r²SCAN+rVV10": 0.82, "HSE06-D3(BJ)": 1.26}, "band_edges_from_the_vacuum_eV": {"r²SCAN+rVV10": {"highest_filled": -5.84, "lowest_empty": -5.03}, "HSE06-D3(BJ)": {"highest_filled": -6.03, "lowest_empty": -4.78}}, "dipole_e_Å": -0.01}, {"state": "the leaving gas", "is": "a molecule of C₄H₈", "bonded_neighbours_Å": {"C73": "C82 1.33, C78 1.50, C74 1.50", "C82": "H83 1.08, H85 1.08, C73 1.33"}, "bader_charges_e": {"C73": -0.01, "C82": -0.05}, "homo_lumo_gap_eV": {"r²SCAN+rVV10": 5.79, "HSE06-D3(BJ)": 6.18}}]}, "structures": {"about": "Positions in Å of the reacting groups and the atoms that hold them, with the vacuum along +z. The slab is periodic in its plane, so two bonded atoms may be printed a cell apart. The minima and saddles are r²SCAN+rVV10's.", "the path's start": "As4 1.92 3.88 15.49; As5 5.94 4.33 15.13; Al8 3.73 5.52 15.57; As20 4.01 6.93 13.46; C73 3.77 6.14 17.47; C74 2.36 6.54 17.92; H75 1.65 5.70 17.84; H76 2.38 6.84 18.98; H77 1.96 7.38 17.35; C78 4.21 4.93 18.31; H79 4.15 5.18 19.37; H80 3.58 4.05 18.14; H81 5.25 4.65 18.10; C82 4.72 7.30 17.75; H83 4.76 7.50 18.83; H84 5.74 7.10 17.41; H85 4.39 8.22 17.27", "the saddle": "As4 2.02 3.97 15.50; As5 6.06 4.00 15.51; Al8 3.96 5.41 15.20; As20 4.00 6.97 13.31; C73 2.23 6.34 18.58; C74 0.87 6.69 18.09; H75 0.41 5.82 17.60; H76 0.21 6.94 18.92; H77 0.89 7.54 17.39; C78 2.34 5.07 19.36; H79 1.64 5.07 20.19; H80 2.07 4.23 18.72; H81 3.35 4.91 19.74; C82 3.31 7.11 18.32; H83 4.28 6.88 18.74; H84 4.33 6.24 16.56; H85 3.22 8.03 17.75", "the path's end": "As4 1.98 4.00 15.57; As5 5.95 4.34 15.10; Al8 3.80 5.64 15.42; As20 4.01 6.97 13.32; C73 0.67 6.12 18.55; C74 -0.18 6.95 17.66; H75 -0.62 6.34 16.84; H76 -1.07 7.34 18.17; H77 0.36 7.79 17.21; C78 0.03 4.88 19.10; H79 -0.88 5.13 19.66; H80 -0.28 4.21 18.29; H81 0.71 4.34 19.76; C82 1.93 6.47 18.83; H83 2.55 5.87 19.49; H84 4.02 6.58 16.67; H85 2.37 7.36 18.41"}, "notes_on_the_results": {"doubts": ["Al8–C73 parted between the path's start and intermediate 1, where no saddle was located, so the saddles given are those of other parts of the step.", "Another proposed path, which might be lower, came to nothing in DFT. The path has a hump, at which no saddle was found."]}, "run_times": ["relaxations with the learned potential PET-MAD and D3(BJ) (85 atoms): 41 s on 8 vCPUs (Intel Xeon).", "search for the step's paths with the learned potential PET-MAD and D3(BJ) (85 atoms): 831 s on 16 vCPUs (AMD EPYC).", "r²SCAN+rVV10 relaxation in our DFT code, with the learned potential PET-MAD choosing the steps, 2 runs (73 to 85 atoms): 234 to 466 s each on 16 vCPUs (AMD EPYC).", "r²SCAN+rVV10 single point in our DFT code, with a search for lower electronic states, 6 runs (73 to 85 atoms): 155 to 469 s each on 16 vCPUs (AMD EPYC, Intel Xeon).", "r²SCAN+rVV10 search for saddles and their ends in our DFT code, with the learned potential PET-MAD choosing the steps (85 atoms): 41,664 s on 16 vCPUs (Intel Xeon).", "r²SCAN+rVV10 relaxation of a molecule in our DFT code, with the learned potential PET-MAD choosing the steps (12 atoms): 23 s on 8 vCPUs (AMD EPYC).", "r²SCAN+rVV10 single point of a molecule in our DFT code, with a search for lower electronic states (12 atoms): 31 s on 8 vCPUs (AMD EPYC).", "rev-vdW-DF2 single point of a molecule in our DFT code, with a search for lower electronic states (12 atoms): 23 s on 8 vCPUs (AMD EPYC).", "RPBE single point of a molecule in our DFT code, with a search for lower electronic states (12 atoms): 16 s on 8 vCPUs (AMD EPYC).", "HSE06-D3(BJ) single point of a molecule in our DFT code, with a search for lower electronic states (12 atoms): 23 s on 8 vCPUs (AMD EPYC 9755).", "rev-vdW-DF2 single point in our DFT code, with a search for lower electronic states (85 atoms): 117 s on 16 vCPUs (AMD EPYC).", "RPBE single point in our DFT code, with a search for lower electronic states (85 atoms): 153 s on 16 vCPUs (AMD EPYC).", "HSE06-D3(BJ) single point in our DFT code, with a search for lower electronic states (85 atoms): 32 s on one H100.", "rev-vdW-DF2 single points on 3 structures in our DFT code, with a search for lower electronic states (85 atoms): 508 s on 16 vCPUs (Intel Xeon).", "RPBE single points on 3 structures in our DFT code, with a search for lower electronic states (85 atoms): 265 s on 16 vCPUs (AMD EPYC).", "HSE06-D3(BJ) single points on 3 structures in our DFT code, with a search for lower electronic states (85 atoms): 75 s on one H100.", "r²SCAN+rVV10 force constants by finite differences in our DFT code, 4 runs (73 to 85 atoms): 1,041 to 3,151 s each on 16 vCPUs (AMD EPYC, Intel Xeon).", "r²SCAN+rVV10 force constants by finite differences in our DFT code (12 atoms): 372 s on 8 vCPUs (AMD EPYC 9755)."]}